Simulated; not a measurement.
{"formula": "Ba3Te2S", "space_group": "Immm", "property": "spin–orbit splittings at the band edges", "method": {"name": "r²SCAN with spin–orbit coupling", "program": "dft", "known_error": "In our tests on 11 semiconductors with no atom heavier than tellurium, r²SCAN's split-off energies were typically 5% under the measured ones (in Carrier and Wei, arXiv:cond-mat/0403409), while its gaps are usually too narrow, and its spin splittings have had only one test against measurement (Sakano et al., arXiv:1205.3005)."}, "notes": ["The bands, and so the gap, were made self-consistent with spin–orbit coupling, with no atom moved.", "The crystal has an inversion, which with time reversal keeps every level twofold, so no band's spins are split.", "Coordinates of k are in the reciprocal axes of the conventional cell.", "The remaining notes are on the crystal's structure and ground state.", "The gap in r²SCAN+rVV10 is typically 20 to 30% too narrow, by our tests.", "With spin–orbit coupling a gap in r²SCAN+rVV10 is usually too narrow, so it needn't be nearer the real one than the gap without."], "caution": "The crystal's structure or ground state is in some doubt; see the notes after the results.", "structure": {"cell": {"a": 4.781, "b": 6.851, "c": 14.483}, "sites": [["Ba", "2a", 0, 0, 0], ["Ba", "4i", 0, 0, 0.3485], ["Te", "4j", 0.5, 0, 0.1707], ["S", "2d", 0.5, 0, 0.5]], "relaxed_in": "r²SCAN+rVV10", "starting_structure": "a calculated one from the Alexandria database"}, "values": {"r²SCAN_gap_without_the_coupling_eV": 1.92, "r²SCAN_gap_with_the_coupling_eV": 1.72, "valence_top_at": "Γ", "conduction_bottom_at": "zone-boundary point k = (0.5, 0, 0.5)", "valence_spin_splitting_meV": 0, "valence_spin_splitting_coefficient_α_eV_Å": 0, "conduction_spin_splitting_meV": 0, "conduction_spin_splitting_coefficient_α_eV_Å": 0}, "ground_state": {"method": "r²SCAN+rVV10", "program": "dft", "energy_above_hull_meV_per_atom": 40, "magnetic_order": "none"}, "notes_on_the_results": {"notes": ["Without the coupling, the valence edge at Γ has three levels within 210 meV. With it, the second pair of levels there lies 136 meV lower than the first, and the third 787 meV lower. The closest fit to one threefold level has a split-off energy of 703 meV. That doesn't count as a value, since without the coupling another level lies 727 meV lower, and the coupling here may be strong enough to mingle the two.", "Without the coupling, the conduction edge isn't a threefold level that lies clear of the other bands, so it gets no split-off energy.", "The remaining notes are on the crystal's structure and ground state.", "Another structure of this formula, one from OQMD in space group P-3m1, lies 12 meV per atom below the crystal."]}, "run_times": {"this_property": ["r²SCAN single point, 2 runs (6 atoms): 8 s (48 k-points) and 10 s (160 k-points) on 4 vCPUs (AMD EPYC).", "r²SCAN single point with band energies, 2 runs (6 atoms, 48 k-points): 10 s (bands at 21 k-points) and 15 s (bands at 62 k-points) on 4 vCPUs (AMD EPYC).", "r²SCAN+SOC single point with band energies (6 atoms, 48 k-points, with a search for the band edges over many further k-points): 13 s on 16 vCPUs (AMD EPYC).", "Together these used 6.3 vCPU-minutes."]}}